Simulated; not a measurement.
{"material": "CuZn(110) on LaAlO₃(10−10) (rhombohedral perovskite structure)", "family": "metal films on oxides and halides", "design": {"metal": "CuZn(110)", "substrate": "LaAlO3(10-10)"}, "interface": "CuZn(110) on LaAlO₃(10−10) (rhombohedral perovskite structure)", "metal_structure": "caesium chloride", "model": "A clean film on a clean face, at 0 K. It is strained to a common cell with at least six of its atoms to a layer, and never to a smaller one or a multiple of that, even where the two lattices match, so it usually meets the face at many different sites. The work of adhesion is the work to part them, or twice the metal's surface energy if that is less. The contact angle follows from it by the Young–Dupré equation.", "method": "r²SCAN+rVV10 with PAW at 450 eV, in the DFT code. The learned potential PET-MAD searched for the face's reconstruction and the film's placing, and DFT relaxed the lowest that it found, with the ceramic's lower half held and the film's outer layers rigid. There is no dipole correction. Each material's crystal and surface energy, and an insulator's band edges, were calculated once beforehand, and aren't among this design's timed runs.", "check_against_measurements": {"summary": "The work of adhesion was compared with published wetting, mostly read at second hand (Harding 1970, Ogino 1973, Li 1992, Gladkikh 2015, and others). Nearly all is of liquid drops, whose works were divided by 0.78, the median ratio of the liquids' measured tensions to the calculated surface energies. On 46 pairs, changes were 0.73 J/m² off, against 0.84 for predicting none, but changes of substrate alone were no better than predicting none, and Fe, Co and Ni on silica came out about 1 J/m² too low. So the least change is supported only for a change of metal. A single contact angle, fitted to all pairs, does better, at 0.60. Pairs that reacted in the laboratory were left out, though some are allowed here, such as Ti on MgO. The angle was not scored, and the height and the barrier are unchecked. Three pairs that were found later, on Y₂O₃ and BaTiO₃, were missed by 0.4 to 0.6 J/m², and leave those figures nearly as they are. Only 16 of the listed crystals were compared, so the rest are unchecked, as are films of Sb, Bi and compounds.", "properties": {"work of adhesion": {"bar": "missed, with an error in a change of 0.73 J/m² where at most 0.45 was allowed, and 73% of signs right where 80% were needed", "least_change_taken_as_resolved": "0.8 J/m²"}}, "failed": {"a work of adhesion's change between two substrates": "an error in a change of 0.68 J/m², against a bar of 0.45 and 0.60 for predicting no change"}}, "warnings": ["To fit the cell, the film is strained by over 7% in one direction, far more than a thick film would hold. The work to part is that strained film's, while the metal's surface energy, which sets the contact angle and caps the work of adhesion, is the unstrained one.", "The film is perfectly ordered, and none of its elements is let gather at a face. Its contact angle is only formal."], "work_of_adhesion_J_per_m2": 0.79, "work_to_part_J_per_m2": 0.79, "work_to_part_before_sides_relax_J_per_m2": 0.96, "work_to_part_by_PET_MAD_J_per_m2": 0.63, "given_back_as_sides_relax_J_per_m2": {"film": 0.06, "ceramic": 0.11}, "contact_angle_degrees": 121, "metal_surface_energy_J_per_m2": 1.61, "ceramic_surface_energy_mean_of_both_faces_J_per_m2": 1.86, "first_layer_above_highest_ceramic_atom_angstrom": 1.91, "first_layer_to_nearest_ceramic_atom": {"Cu–O": {"least_angstrom": 2.0, "mean_angstrom": 3.03, "film_atoms": 6, "film_atoms_near_the_least": 1, "near_means_within_angstrom": 0.35}, "Cu–La": {"least_angstrom": 3.11, "mean_angstrom": 3.88, "film_atoms": 6, "film_atoms_near_the_least": 1, "near_means_within_angstrom": 0.35}, "Cu–Al": {"least_angstrom": 3.39, "mean_angstrom": 4.09, "film_atoms": 6, "film_atoms_near_the_least": 2, "near_means_within_angstrom": 0.35}, "Zn–O": {"least_angstrom": 2.14, "mean_angstrom": 2.92, "film_atoms": 6, "film_atoms_near_the_least": 2, "near_means_within_angstrom": 0.35}, "Zn–La": {"least_angstrom": 3.31, "mean_angstrom": 3.65, "film_atoms": 6, "film_atoms_near_the_least": 3, "near_means_within_angstrom": 0.35}, "Zn–Al": {"least_angstrom": 3.46, "mean_angstrom": 3.95, "film_atoms": 6, "film_atoms_near_the_least": 4, "near_means_within_angstrom": 0.35}}, "in_the_top_angstrom_of_a_cell_of_the_bare_face": "2 O and 2 La", "area_angstrom2": 70.0, "film_principal_strains": [0.0606, -0.079], "angle_as_laid_between_film_shortest_in_plane_bond_and_face_shortest_repeat_degrees": 58.4, "k_mesh": [5, 2, 1], "electron_barrier_with_HSE06_edges_eV": 1.69, "ceramic_HSE06_gap_on_its_mesh_eV": 5.29, "barrier_range_over_the_middle_atoms_eV": 0.28, "barrier_definition": "The bulk's HSE06 conduction edge, lined up on the electrostatic potential at the slab's middle atoms, less the slab's r²SCAN+rVV10 Fermi level. The range is the span of those atoms' line-ups. That span is between single sites of a thin, relaxed slab, and isn't the mean's error. In 173 test designs the innermost atoms alone moved the mean by at most about 0.25 eV.", "bulk_HSE06_and_r2SCAN_edges_seconds_on_16_CPUs": 36, "crystals": ["LaAlO₃ is indexed in R-3c, with a = 5.353 Å, c = 13.077 Å, as DFT relaxed it. It started from the Crystallography Open Database's entry 1521190, which PET-MAD relaxed first.", "CuZn is indexed in Pm-3m, with a = 2.906 Å, as DFT relaxed it. It started from the Crystallography Open Database's entry 9008814, which PET-MAD relaxed first."], "structure_relaxed_by_PET_MAD": {"cell_angstrom": [[-2.028, 4.954, 0.0], [-12.102, -4.954, 0.0], [0.0, 0.0, 29.077]], "elements": ["O", "O", "O", "La", "La", "Al", "Al", "O", "O", "O", "O", "O", "O", "La", "La", "Al", "Al", "O", "O", "O", "O", "O", "O", "La", "La", "Al", "Al", "O", "O", "O", "O", "O", "O", "La", "La", "Al", "Al", "O", "O", "O", "O", "O", "O", "La", "La", "Al", "Al", "O", "O", "O", "O", "O", "O", "La", "La", "Al", "Al", "O", "O", "O", "Zn", "Zn", "Zn", "Zn", "Zn", "Zn", "Cu", "Cu", "Cu", "Cu", "Cu", "Cu", "Zn", "Zn", "Zn", "Zn", "Zn", "Zn", "Cu", "Cu", "Cu", "Cu", "Cu", "Cu", "Zn", "Zn", "Zn", "Zn", "Zn", "Zn", "Cu", "Cu", "Cu", "Cu", "Cu", "Cu", "Zn", "Zn", "Zn", "Zn", "Zn", "Zn", "Cu", "Cu", "Cu", "Cu", "Cu", "Cu"], "positions_angstrom": [[-9.143, -3.412, 5.501], [-4.887, 3.45, 5.5], [-2.165, 1.704, 6.619], [-9.204, 1.975, 6.414], [-1.154, -0.43, 6.414], [-4.099, -1.662, 6.667], [-12.167, 0.79, 6.666], [-8.427, -0.256, 6.62], [-12.676, -0.862, 6.94], [-5.618, -0.837, 6.94], [-6.52, 1.701, 7.312], [-11.534, -3.302, 7.31], [-11.018, 1.032, 8.05], [-4.028, 1.285, 8.011], [-10.05, -1.262, 8.011], [-1.026, 2.49, 7.869], [-7.066, -0.016, 7.87], [-3.108, -1.03, 8.05], [-7.554, -1.738, 8.636], [-2.582, 3.373, 8.636], [-1.46, 0.888, 8.992], [-8.498, 0.82, 8.993], [-5.961, 0.223, 9.473], [-11.146, -4.558, 9.594], [-7.12, 2.866, 9.595], [-10.082, 1.654, 9.596], [-2.006, -0.817, 9.596], [-12.173, -1.861, 9.473], [-4.518, 2.408, 10.194], [-9.612, -2.408, 10.194], [-10.583, 0.064, 10.478], [-3.477, -0.03, 10.495], [-2.971, 4.354, 11.168], [-8.006, -0.38, 11.02], [-1.944, 2.094, 11.021], [-5.059, 0.814, 11.071], [-11.107, -1.648, 11.057], [-7.15, -2.711, 11.175], [-11.65, -3.343, 11.678], [-6.631, 1.654, 11.674], [-5.551, -0.755, 11.988], [-12.562, -0.873, 11.978], [-10.031, -1.414, 12.643], [-3.064, -1.232, 12.608], [-11.129, 1.2, 12.601], [-14.108, -0.022, 12.766], [-6.045, -2.445, 12.765], [-4.151, 1.388, 12.71], [-8.593, 0.797, 13.382], [-1.561, 0.817, 13.373], [-2.439, 3.334, 13.654], [-7.466, -1.61, 13.681], [-6.702, 2.765, 14.028], [-12.001, -2.11, 14.232], [-6.051, 0.513, 14.272], [-8.982, -0.809, 13.982], [-2.932, 1.706, 14.007], [-10.923, -4.207, 14.018], [-3.875, 1.07, 15.327], [-10.135, -1.069, 15.23], [-9.455, 3.056, 17.152], [-5.455, 4.704, 16.883], [-13.525, 1.378, 17.258], [-10.458, 5.586, 17.174], [-6.48, 7.236, 17.008], [-14.595, 3.92, 17.331], [-12.039, 3.482, 17.165], [-8.041, 5.094, 17.394], [-3.86, 6.813, 17.274], [-11.0, 1.029, 17.348], [-6.936, 2.663, 17.217], [-2.996, 4.301, 17.316], [-11.113, 2.445, 19.36], [-7.052, 4.048, 19.397], [-3.047, 5.712, 19.414], [-12.103, 4.873, 19.358], [-8.072, 6.546, 19.404], [-4.066, 8.172, 19.418], [-9.605, 4.468, 19.421], [-5.571, 6.098, 19.161], [-13.614, 2.824, 19.407], [-8.59, 1.993, 19.393], [-4.555, 3.642, 19.324], [-12.618, 0.345, 19.431], [-8.642, 3.413, 21.522], [-4.608, 5.064, 21.522], [-12.676, 1.762, 21.522], [-9.656, 5.89, 21.522], [-5.622, 7.542, 21.522], [-13.69, 4.239, 21.522], [-11.166, 3.826, 21.522], [-7.132, 5.477, 21.522], [-3.098, 7.129, 21.522], [-10.152, 1.349, 21.522], [-6.118, 3.0, 21.522], [-2.084, 4.652, 21.522], [-10.659, 2.587, 23.577], [-6.625, 4.239, 23.577], [-2.591, 5.89, 23.577], [-11.673, 5.064, 23.577], [-7.639, 6.716, 23.577], [-3.605, 8.367, 23.577], [-9.149, 4.652, 23.577], [-5.115, 6.303, 23.577], [-13.183, 3.0, 23.577], [-8.135, 2.174, 23.577], [-4.101, 3.826, 23.577], [-12.169, 0.523, 23.577]]}, "structure_relaxed_by_DFT": {"cell_angstrom": [[-2.028, 4.954, 0.0], [-12.102, -4.954, 0.0], [0.0, 0.0, 29.077]], "elements": ["O", "O", "O", "La", "La", "Al", "Al", "O", "O", "O", "O", "O", "O", "La", "La", "Al", "Al", "O", "O", "O", "O", "O", "O", "La", "La", "Al", "Al", "O", "O", "O", "O", "O", "O", "La", "La", "Al", "Al", "O", "O", "O", "O", "O", "O", "La", "La", "Al", "Al", "O", "O", "O", "O", "O", "O", "La", "La", "Al", "Al", "O", "O", "O", "Zn", "Zn", "Zn", "Zn", "Zn", "Zn", "Cu", "Cu", "Cu", "Cu", "Cu", "Cu", "Zn", "Zn", "Zn", "Zn", "Zn", "Zn", "Cu", "Cu", "Cu", "Cu", "Cu", "Cu", "Zn", "Zn", "Zn", "Zn", "Zn", "Zn", "Cu", "Cu", "Cu", "Cu", "Cu", "Cu", "Zn", "Zn", "Zn", "Zn", "Zn", "Zn", "Cu", "Cu", "Cu", "Cu", "Cu", "Cu"], "positions_angstrom": [[-9.143, -3.412, 5.501], [-4.887, 3.45, 5.5], [-2.165, 1.704, 6.619], [-9.204, 1.975, 6.414], [-1.154, -0.43, 6.414], [-4.099, -1.662, 6.667], [-12.167, 0.79, 6.666], [-8.427, -0.256, 6.62], [-12.676, -0.862, 6.94], [-5.618, -0.837, 6.94], [-6.52, 1.701, 7.312], [-11.534, -3.302, 7.31], [-11.018, 1.032, 8.05], [-4.028, 1.285, 8.011], [-10.05, -1.262, 8.011], [-1.026, 2.49, 7.869], [-7.066, -0.016, 7.87], [-3.108, -1.03, 8.05], [-7.554, -1.738, 8.636], [-2.582, 3.373, 8.636], [-1.46, 0.888, 8.992], [-8.498, 0.82, 8.993], [-5.961, 0.223, 9.473], [-11.146, -4.558, 9.594], [-7.12, 2.866, 9.595], [-10.082, 1.654, 9.596], [-2.006, -0.817, 9.596], [-12.173, -1.861, 9.473], [-4.518, 2.408, 10.194], [-9.612, -2.408, 10.194], [-10.587, 0.067, 10.49], [-3.478, -0.034, 10.5], [-2.967, 4.348, 11.159], [-8.017, -0.391, 11.044], [-1.964, 2.088, 11.045], [-5.065, 0.814, 11.076], [-11.11, -1.653, 11.063], [-7.151, -2.709, 11.171], [-11.663, -3.356, 11.653], [-6.643, 1.656, 11.65], [-5.567, -0.755, 11.987], [-12.566, -0.882, 11.983], [-10.027, -1.432, 12.643], [-3.06, -1.229, 12.628], [-11.116, 1.196, 12.638], [-14.11, -0.015, 12.752], [-6.042, -2.452, 12.758], [-4.159, 1.391, 12.701], [-8.596, 0.779, 13.358], [-1.577, 0.818, 13.347], [-2.471, 3.332, 13.63], [-7.491, -1.64, 13.668], [-6.705, 2.749, 14.011], [-12.022, -2.107, 14.25], [-6.05, 0.496, 14.294], [-8.991, -0.817, 13.989], [-2.945, 1.701, 14.005], [-10.939, -4.19, 14.0], [-3.885, 1.041, 15.306], [-10.194, -1.006, 15.2], [-9.513, 3.051, 17.159], [-5.505, 4.682, 16.943], [-13.582, 1.358, 17.243], [-10.518, 5.57, 17.225], [-6.542, 7.214, 17.039], [-14.65, 3.897, 17.33], [-12.095, 3.473, 17.137], [-8.097, 5.086, 17.383], [-3.932, 6.79, 17.314], [-11.074, 1.026, 17.31], [-7.011, 2.656, 17.226], [-3.022, 4.284, 17.276], [-11.13, 2.45, 19.319], [-7.067, 4.056, 19.359], [-3.05, 5.71, 19.386], [-12.124, 4.882, 19.32], [-8.09, 6.554, 19.362], [-4.08, 8.182, 19.401], [-9.62, 4.47, 19.414], [-5.589, 6.11, 19.206], [-13.632, 2.823, 19.368], [-8.598, 2.006, 19.375], [-4.567, 3.652, 19.316], [-12.618, 0.354, 19.404], [-8.6, 3.443, 21.461], [-4.566, 5.094, 21.461], [-12.634, 1.792, 21.461], [-9.614, 5.92, 21.461], [-5.58, 7.571, 21.461], [-13.648, 4.269, 21.461], [-11.124, 3.856, 21.461], [-7.09, 5.507, 21.461], [-3.056, 7.159, 21.461], [-10.11, 1.379, 21.461], [-6.076, 3.03, 21.461], [-2.042, 4.682, 21.461], [-10.617, 2.617, 23.516], [-6.583, 4.269, 23.516], [-2.549, 5.92, 23.516], [-11.631, 5.094, 23.516], [-7.597, 6.746, 23.516], [-3.563, 8.397, 23.516], [-9.107, 4.682, 23.516], [-5.073, 6.333, 23.516], [-13.141, 3.03, 23.516], [-8.093, 2.204, 23.516], [-4.059, 3.856, 23.516], [-12.127, 0.553, 23.516]]}, "run_times": ["search of a film's placings with PET-MAD (108 atoms): 115 s on 16 vCPUs (AMD EPYC).", "r²SCAN+rVV10 relaxation of a slab, 5 runs (48 to 108 atoms): 76 to 327 s each on 16 vCPUs (AMD EPYC).", "r²SCAN+rVV10 levels of a slab (108 atoms): 105 s on 16 vCPUs (AMD EPYC)."]}